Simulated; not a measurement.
{"formula": "Ag2Al2Te3S", "space_group": "C2", "property": "Seebeck coefficient against doping and temperature", "of": {"carriers": "holes"}, "method": {"name": "Boltzmann equation at a constant relaxation time, on HSE06's bands with spin–orbit coupling, as our own script fitted them to its levels and r²SCAN's", "program": "The DFT code and BoltzTraP2 26.3.1", "known_error": "In our only tests with gaps over 1 eV in r²SCAN, on three oxides and TiCoSb, whose gaps reach 2.2 eV, it fell short of all 14 measured coefficients, typically by a third."}, "notes": ["BoltzTraP2 interpolated the bands from 175 k-points that symmetry leaves distinct, and misses further points near the edges by about 3 meV.", "Each mass is that of one parabolic band with as many holes and the same conductivity or Seebeck coefficient.", "The values without an axis are for grains of all orientations side by side. In so low a symmetry the axes are the conductivity's principal ones, which are found anew at each doping and temperature.", "While one sign of carrier conducts, the coefficient depends on how the relaxation time changes with energy, and not on its length. The second set of values has scattering in proportion to the density of states, which in doped crystals missed measurements by more, nearly always falling short, and sometimes had the wrong sign.", "Doping only moves the Fermi level in the static crystal's bands, which is crude at 10²¹ per cm³. Phonon drag and polarons are left out, and whether the crystal can be so doped or so heated isn't calculated.", "The remaining notes are on the crystal's structure and ground state.", "r²SCAN+rVV10 puts Cu's and Ag's filled d levels too high, so such a compound's gap is typically 0.6 to 1.1 eV too narrow, and can close."], "caution": "Some of these results are doubtful; see the notes after them.", "structure": {"cell": {"a": 12.931, "b": 6.252, "c": 6.12, "beta": 116.75}, "sites": [["Ag", "4c", 0.1121, 0, 0.8313], ["Al", "4c", 0.1183, 0.4647, 0.3849], ["Te", "2a", 0, 0.7032, 0], ["Te", "4c", 0.2476, 0.2207, 0.2635], ["S", "2b", 0, 0.2751, 0.5]], "relaxed_in": "r²SCAN+rVV10", "starting_structure": "a calculated one, made by putting other elements into a structure from the Materials Project or the Crystallography Open Database and relaxing it with the learned potential PET-OMat"}, "values": {"net_doping_per_cm3": [1e+18, 1e+19, 1e+20, 1e+21], "seebeck_coefficient_microvolt_per_K": {"300 K": [418, 232, 104, 78], "600 K": [579, 385, 220, 116], "900 K": [683, 486, 298, 144]}, "seebeck_coefficient_with_scattering_by_density_of_states_microvolt_per_K": {"300 K": [337, 152, 20, -17], "600 K": [456, 261, 87, -12], "900 K": [546, 348, 160, 20]}, "seebeck_coefficient_by_axis_microvolt_per_K": {"best conducting": {"300 K": [412, 224, 89, 49], "600 K": [547, 353, 183, 86], "900 K": [643, 446, 259, 125]}, "second": {"300 K": [430, 243, 116, 79], "600 K": [596, 401, 234, 149], "900 K": [692, 495, 306, 164]}, "third": {"300 K": [430, 247, 144, 109], "600 K": [654, 460, 295, 116], "900 K": [746, 548, 356, 144]}}, "conductivity_over_relaxation_time_1e18_per_ohm_m_s": {"300 K": [0.054, 0.52, 3.9, 22], "600 K": [0.035, 0.34, 3.0, 19], "900 K": [0.023, 0.22, 2.1, 15]}, "conductivity_over_relaxation_time_by_axis_1e18_per_ohm_m_s": {"best conducting": {"300 K": [0.1, 0.97, 6.7, 24], "600 K": [0.057, 0.56, 4.5, 20], "900 K": [0.031, 0.31, 2.8, 16]}, "second": {"300 K": [0.04, 0.39, 3.2, 22], "600 K": [0.029, 0.29, 2.6, 18], "900 K": [0.02, 0.2, 1.9, 15]}, "third": {"300 K": [0.02, 0.19, 1.7, 21], "600 K": [0.018, 0.18, 1.8, 18], "900 K": [0.017, 0.17, 1.6, 14]}}, "fermi_level_below_the_valence_band_top_eV": {"300 K": [-0.06, 0.01, 0.11, 0.26], "600 K": [-0.2, -0.08, 0.05, 0.22], "900 K": [-0.39, -0.22, -0.03, 0.18]}, "conductivity_mass_in_electron_masses": {"300 K": [0.52, 0.55, 0.73, 1.3], "600 K": [0.81, 0.82, 0.96, 1.5], "900 K": [1.2, 1.3, 1.3, 1.9]}, "seebeck_mass_in_electron_masses": {"300 K": [0.56, 0.58, 0.81, 2.7], "600 K": [0.97, 1.0, 1.2, 2.2], "900 K": [1.4, 1.5, 1.6, 1.9]}, "highest_power_factor_over_relaxation_time_1e10_W_per_m_K2_s": {"300 K": 13, "600 K": 26, "900 K": 32}, "doping_at_that_power_factor_per_cm3": {"300 K": 1e+21, "600 K": 9e+20, "900 K": 8e+20}, "seebeck_coefficient_at_that_power_factor_microvolt_per_K": {"300 K": 78, "600 K": 124, "900 K": 161}, "with_a_coefficient_of_at_least_100_microvolt_per_K": {"highest_power_factor_over_relaxation_time_1e10_W_per_m_K2_s": {"300 K": 4.4}, "doping_at_that_power_factor_per_cm3": {"300 K": 1e+20}, "seebeck_coefficient_at_that_power_factor_microvolt_per_K": {"300 K": 100}}, "gap_of_these_bands_eV": 2.05}, "ground_state": {"method": "r²SCAN+rVV10", "program": "dft", "energy_above_hull_meV_per_atom": 37, "magnetic_order": "none"}, "notes_on_the_results": {"notes": ["The bands are r²SCAN's, corrected by a fit to HSE06's own levels at 49 k-points. Near the edges the fit misses a point that is left out of it by about 3 meV, on average.", "The bands have a gap of 2.05 eV, against a gap of 1.65 eV in r²SCAN with spin–orbit coupling.", "Within 0.3 eV of their top, the valence bands have maxima at Γ (one valley), at Γ (one valley, 0.21 eV lower), at a point near k = (0.99, 0.35, 0) (2 valleys, in one spin–orbit branch, 0.22 eV lower), at the zone-boundary point k = (0.5, 0.5, −0.5) (2 valleys, 0.24 eV lower) and further off at other points. Here k is in the reciprocal axes of the conventional cell. Valleys with a barrier of under 15 meV between them count as one. Where the coupling parts the spins, a valley that is named for a point may lie beside it.", "The highest power factor is sought among the dopings of 10¹⁷ to 10²¹ per cm³ that give the coefficient the carriers' own sign, and leave the Fermi level within 0.5 eV of the gap. At 300 K it is still rising at one of those limits. At 300 K its coefficient is under 100 μV/K in size, so the carriers' own conduction of heat would leave a poor thermoelectric."]}, "run_times": {"this_property": ["r²SCAN single point, 2 runs (8 atoms): 8 s (48 k-points) and 11 s (180 k-points) on 4 vCPUs.", "r²SCAN single point with band energies, 2 runs (8 atoms, 48 k-points): 8 s (bands at 5 k-points) and 20 s (bands at 106 k-points) on 4 vCPUs (Intel Xeon 6975P-C).", "r²SCAN+SOC single point with band energies, 5 runs (8 atoms, 48 k-points): from 9 s (bands at 7 k-points) to 28 s (bands at 82 k-points) on 16 vCPUs (AMD EPYC), summing to 90 s.", "Gaussian-process model of a hybrid's correction to the bands, 3 runs: 1 to 2 s each on 4 vCPUs (AMD EPYC), summing to 5 s.", "HSE06+SOC single point with band energies, 2 runs (8 atoms, 16 k-points, light settings): 1.7 min (bands at 19 k-points) and 2.4 min (bands at 23 k-points) on 16 vCPUs (AMD EPYC).", "BoltzTraP2, band interpolation and Boltzmann transport (8 atoms, 14 bands, 175 irreducible k-points): 32 s on 4 vCPUs (AMD EPYC).", "BoltzTraP2, band interpolation and search for valleys (8 atoms, 14 bands, 175 irreducible k-points): 21 s on 4 vCPUs (AMD EPYC).", "Together these used 97 vCPU-minutes."]}}